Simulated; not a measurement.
{"formula": "Ta4Co2C", "space_group": "Fd-3m", "property": "orbital make-up of the electronic states", "method": {"name": "r²SCAN, with Löwdin's projections of the states", "program": "our DFT code", "known_error": "In our tests on 61 crystals, our DFT code and VASP agreed within 0.05 eV on a centre and 1 point on a share nine times in ten, but another choice of orbitals often changes a share by 10 to 60% of itself, and typically moves a centre by 0.1 eV, or by 0.3 for an early metal's d and 0.7 for a metal's p."}, "notes": ["Our DFT code projects the states on free atoms' orbitals, made orthogonal by Löwdin's method, and our own script averages over energy, so counts and shares are approximate.", "A shell's centre is the mean energy of the middle 80% of its filled states, over all its element's atoms, and its marks are the means around their 10% and 90% points. Its count includes its share of the bonds, so a formally empty shell has one too.", "Energies are from the Fermi level, and states are counted down to −12 eV, or −17 for Ta 5d and C 2p. A shell may have gaps between its marks, so its centre is a mean and needn't be a level. Weight in a distant band can pull a mark far out, and the centre too.", "Densities of states are of both spins, and are converged to about 5%, except beside narrow peaks and in dips. Those at the Fermi level are averaged over about 0.1 eV, so beside a steep edge they take in its tail.", "The rest of the states lies in shells that aren't named, such as most elements' outer s, or in no orbital, as between the atoms. Most metals' empty p shells aren't projected on, so their neighbours' counts and shares take in part of that weight.", "These states are calculated without spin–orbit coupling, which would split Ta 5d.", "The remaining notes are on the crystal's structure and ground state.", "r²SCAN puts the magnetic metals Cr, Fe and Co too low in energy beside many of their compounds, so one that has been made can seem unstable, most of all where that element is among its competing phases.", "r²SCAN can give a metal moments that are too large, or that the real one lacks, and can choose the wrong order."], "structure": {"origin_choice": 2, "cell": {"a": 11.626}, "sites": [["Ta", "16c", 0, 0, 0], ["Ta", "48f", 0.4389, 0.125, 0.125], ["Co", "32e", 0.2074, 0.2074, 0.2074], ["C", "16d", 0.5, 0.5, 0.5]], "relaxed_in": "r²SCAN", "starting_structure": "a calculated one from the Materials Project"}, "values": {"filled_shells": {"Ta 5d": {"electrons_per_atom": 4.0, "centre_eV": -2.68, "lower_mark_eV": -5.7, "upper_mark_eV": -0.6}, "Co 3d": {"electrons_per_atom": 7.7, "centre_eV": -2.33, "lower_mark_eV": -3.9, "upper_mark_eV": -0.7}, "C 2p": {"electrons_per_atom": 3.4, "centre_eV": -4.56, "lower_mark_eV": -6.5, "upper_mark_eV": -2.3}}, "states_at_the_fermi_level_per_eV_per_atom": 0.58, "mean_states_per_eV_per_atom_in_ranges_from_the_fermi_level": {"−1.5 to 0 eV": 0.91, "−0.3 to 0 eV": 0.75, "0 to 0.3 eV": 0.52, "0 to 1.5 eV": 0.58}, "shares_at_the_fermi_level_percent": {"Ta 5d": 48, "Co 3d": 42, "C 2p": 2, "the rest": 8}, "states_at_the_fermi_level_per_eV_per_atom_of_its_element": {"Ta 5d": 0.49, "Co 3d": 0.85, "C 2p": 0.087}}, "ground_state": {"method": "r²SCAN", "program": "our DFT code", "energy_above_hull_meV_per_atom": 22, "magnetic_order": "ferromagnetic"}, "notes_on_the_results": {"notes": ["Within 1.5 eV of the Fermi level the density of states, per eV and atom and averaged over about 0.1 eV, is highest (1.14) at −1.05 eV. Within 1.5 eV of the Fermi level it is lowest (0.39) at +1.20 eV."]}, "run_times": {"this_property": ["Our DFT code, r²SCAN single point with density of states (28 atoms, 6×6×6 k-mesh, 10×10×10 k-mesh for the density of states, spin-polarised): 90 s on 16 vCPUs (AMD EPYC)."]}}